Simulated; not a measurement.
{"formula": "CoAlO3", "space_group": "R-3", "property": "refractive index and optical absorption", "method": {"name": "r²SCAN+U by independent particles, moved to HSE06's gap, without excitons, local fields, phonons or spin–orbit coupling", "program": "dft"}, "notes": ["The onsets share the error of HSE06's gap. In our tests on eight compounds of Cr, Fe, Co or Ni without moments, HSE06's gap was always wider than the measured one, by 0.5 to 2.3 eV, about as much as it lay above plain r²SCAN's.", "Coordinates of k are in the reciprocal axes of the conventional cell.", "The remaining notes are on the crystal's structure and ground state.", "In a compound of low-spin Fe, Co or Ni without moments, the gap in r²SCAN+U can be too wide as well as too narrow."], "caution": "Some of these results are doubtful; see the notes after them.", "structure": {"cell": {"a": 4.777, "c": 12.961}, "sites": [["Co", "6c", 0, 0, 0.1556], ["Al", "6c", 0, 0, 0.3537], ["O", "18f", 0.0008, 0.3048, 0.251]], "relaxed_in": "r²SCAN+U (U = 2.3 eV on Co)", "starting_structure": "a calculated one from the Materials Project"}, "values": {"refractive_index_at_long_wavelengths": 2.14, "electronic_permittivity": 4.6, "refractive_index_at_589_nm": 2.22, "refractive_index_at_589_nm_by_polarisation": {"across c": 2.2, "along c": 2.24}, "birefringence_at_long_wavelengths": 0.029, "birefringence_at_589_nm": 0.037, "abbe_number": 22, "onset_of_direct_absorption_at_1_per_μm_eV": 4.48, "onset_above_band_gap_eV": 0.01, "onset_of_direct_absorption_at_10_per_μm_eV": 4.63, "direct_absorption_at_589_nm_per_μm": 0, "efficiency_of_an_ideal_solar_cell_0.5_μm_thick_by_direct_absorption_percent": 0.0}, "ground_state": {"method": "r²SCAN+U", "program": "dft", "energy_above_hull_meV_per_atom": 48, "magnetic_order": "none"}, "notes_on_the_results": {"notes": ["The shift to HSE06's gap, of 1.36 eV, is probably set by d or f levels. It would then be false for the other transitions, and this spectrum far from the real one.", "Every transition is moved up by 1.36 eV, which makes the least direct gap 4.48 eV, as in HSE06. That is also its band gap, to within 0.02 eV.", "The transition across r²SCAN+U's least direct gap, at a point near k = (0.42, −0.23, 1.05), is weak: its Kane energy 2|p|²/m is 0.17 eV, as a mean over polarisations (0.03 across c and 0.45 along c). No transition at that point up to 3.0 eV higher has a mean Kane energy of 1 eV.", "The polarisations' onsets lie close together: their spread, from where one reaches 1 per μm to where all do, is 0.03 eV.", "Up to 11 eV, the mean ε₂, smoothed by 0.1 eV, has peaks of 7.8 at 5.2 eV, 6.3 at 6.5 eV and 1.6 at 9.5 eV.", "If this gap lies between the filled and the empty d levels of Co, HSE06 may overstate it, since in pyrite it sets such levels over 1 eV farther apart than GW does (Zhang and Jiang, 2021, Front. Chem. 9, 747972). The onsets would then be too high, and the index too low."], "on_the_method": {"known_error": "In our test on pyrite, in which so large a shift was set by d levels, this method put the edge of absorption over 1 eV too high."}}, "run_times": {"this_property": ["HSE06 single point with band energies (10 atoms, 4×4×4 k-mesh, bands at 5 k-points): 13 s on 16 vCPUs (AMD EPYC).", "r²SCAN+U single point with independent-particle optics, 2 runs (10 atoms, 448 k-points): 17 s (1 k-point for the optics, 25 empty bands) and 3.8 min (33 empty bands, k·p interpolation between the k-points) on 4 vCPUs (AMD EPYC).", "Together these used 20 vCPU-minutes."]}}